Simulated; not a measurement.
{"property": "formation energy and charge levels of a defect in a 2D semiconductor or insulator", "host": "monolayer WTe₂ (2H)", "formula": "WTe2", "defect": "Nb on a site of W", "symbol": "Nb_W", "series": ["Atoms on a site of W, in monolayer WTe₂, with what is put in changing", "Monolayers with Nb on the site of a cation, with the host changing"], "method": "Plane-wave PAW DFT in our DFT code, on a free-standing monolayer that repeats only in its plane, with no symmetry and no vibrations. r²SCAN+rVV10 made 57 rough relaxations in a cell of 36 sites at one k-point, from different sites, remade bonds, random moves and net spins, and from the lowest neutral shapes among 120 relaxations in the learned potential PET-MAD and in another. r²SCAN+rVV10 relaxed the lowest few at each charge in the main cell of 108 sites at Γ, and HSE06, which has no dispersion here, relaxed the lowest few of those, and each charge's shape at the next. r²SCAN+rVV10 also tried HSE06's lowest. rev-vdW-DF2 relaxed only r²SCAN+rVV10's lowest, or failing that HSE06's. Each of these three functionals has its own lattice, which is held. Forces were brought under 0.025 eV/Å. The charges from −2 to +2 were tried. The screened hybrid is a single point on HSE06's structure. It is r²SCAN with a share of exact exchange that follows the sheet's calculated screening, from 5% at short range to 100% at long range. Spin–orbit coupling is only in the values that name it, which are single points with any moment along the normal. Each listed charge's lowest state in the main cell was tested by our DFT code's search for lower electronic states. A charged cell is corrected to a lone defect by our own form of the dielectric-slab correction (after Komsa and others, Phys. Rev. X 4, 031044), with r²SCAN+rVV10's static polarisabilities and the far atoms' potentials.", "lab_check_and_known_error": "This kind missed its lab check for levels, sites and ionisation energies, and passed it for the type of doping. The levels were measured by tunnelling in Mo and W dichalcogenides on substrates, while these sheets are free, and are themselves uncertain by 0.1 to 0.35 eV. With spin–orbit shifts added, HSE06's one-electron levels missed 21 measured depths by 0.30 eV on average (14% of the gap, against a mark of 10%), mostly by being shallower, and ordered 87% of clearly different pairs rightly. Its charge transition levels missed 12 by 0.29 eV (15%), the screened hybrid's by 0.27 (14%), and both ordered only 55% rightly. HSE06 had the measured type of doping in 24 of 26 cases, and the site, shape or spin in 10 of 14, some of them measured on thicker crystals, and two hosts' ionisation energies missed by 3% on average. Before doubtful measurements were set aside those were 25 of 29, 10 of 15 and, for three hosts, 6%. No formation energy was checked against a measurement. In r²SCAN+rVV10, and mostly in Mo and W dichalcogenides, a cell about twice as large moved formation energies and levels by 0.02 eV on average (under 1% of the mean energy or gap), though a shallow carrier's can move by 0.2. In that functional VASP repeated 49 formation energies to 0.02 eV on average (0.7% of their mean size), and 99 levels to under 0.01 eV (0.3% of the gap). In 59 cases from across this kind, a search with three times the starts found an HSE06 state that was over 0.1 eV lower (4% of a typical gap) at 10 of 195 charges, by up to 0.85 eV, though at none in a Mo or W dichalcogenide.", "definitions": "A defect counts as named while its guests stay near their sites and no other atom leaves its own by most of a bond. Other defects of the same atoms, such as swaps, weren't searched in full. Charge transition levels are thermodynamic, between the lowest shapes and spins found at each charge, and include the weakly screened energy of charging a sheet in vacuum. Of the band gaps, only the screened hybrid's and G₀W₀'s have that energy too, so a level just beyond another method's edge (a negative depth) can be inside a free sheet's gap. The screened hybrid's depths can be a few tenths of an eV too large, as its gap is mostly wider than G₀W₀'s and lacks spin–orbit coupling. A substrate or a dielectric would narrow the gap, and make donors and acceptors shallower. A carrier spreads over the cell if its mean weight on the outer half of the atoms is over 60% of that on all. A charge that is only such a carrier isn't counted, and a method that doesn't hold a charge has no value for its levels. A defect that is positive at mid-gap acts as a donor, and one that is negative as an acceptor, while a neutral one may still be a deep trap. There two charges are given where a level lies within 0.1 eV, and a neutral defect's spread carrier counts as given up. The screening length is 2π times the in-plane polarisability. One-electron levels are Kohn–Sham eigenvalues above that method's valence band, aligned by the far atoms with no charge correction. They're among the ten bands on either side of the last filled one, less those that spread over the cell. Without spin or spin–orbit coupling each holds two electrons. HSE06's solid reservoirs have r²SCAN+rVV10's cells, which are scaled to its own minimum unless they hold layers, chains or molecules. In a limit that is rich in one of the host's elements, the monolayer sets the other's, and no further compound is considered. A method in which the monolayer is unstable against its elements has no such limits. Heights count from the bent sheet, and nearest atoms are in Å from the defect's middle, with z along the normal. Moments are Hirshfeld's. A small v is a vacancy.", "notes": ["This semiconducting 2H form of WTe₂ is metastable. In r²SCAN+rVV10 the 1T′ monolayer is 0.12 eV lower for each formula unit.", "At the charge +2, r²SCAN+rVV10 didn't hold a further hole at the defect.", "At the charge -2, r²SCAN+rVV10 didn't hold a further electron at the defect.", "In the screened hybrid the charge +1 is stable over less than 0.15 eV, which is within the method's error."], "host_values": {"lattice_constants_Å": {"HSE06": [3.52], "r²SCAN+rVV10": [3.538], "rev-vdW-DF2": [3.541]}, "bonds_in_HSE06_Å": {"W–Te": [2.71]}, "band_gap_eV": {"HSE06": 1.53, "screened hybrid": 1.9, "r²SCAN+rVV10": 1.18, "rev-vdW-DF2": 1.1, "r²SCAN+rVV10 with spin–orbit coupling": 0.86, "G₀W₀ from r²SCAN, on HSE06's structure": 1.71}, "valence_band_from_the_vacuum_eV": {"HSE06": -5.0, "screened hybrid": -5.2, "r²SCAN+rVV10": -4.88, "rev-vdW-DF2": -4.9, "r²SCAN+rVV10 with spin–orbit coupling": -4.59}, "static_screening_length_in_r²SCAN+rVV10_Å": 61.4, "carriers_trapped_by_the_perfect_sheet": {"about": "In the same cells and methods, the sheet with no defect was searched for a pair of holes or of electrons that traps itself, from joined atoms and broken bonds, and in HSE06 for a single carrier, from a few distortions. A positive depth means that they are lower trapped than in the band, and a negative one that the state is metastable. No barrier to trapping was calculated, and none of this was checked against a measurement.", "states": [{"carriers": "an electron", "structure_in_HSE06": "No bond is made or broken. The largest moment is 0.49 μB, on W.", "transition": "(0/-1)", "below_the_conduction_band_eV": {"HSE06": -0.28, "screened hybrid": -0.08}}]}, "formation_energy_eV_per_formula_unit": {"HSE06": -0.39, "r²SCAN+rVV10": 0.01, "rev-vdW-DF2": 0.06}}, "formation_energy_when_neutral_eV": {"caution": "Some of these results are doubtful; see the notes after them.", "from bcc Nb and bcc W": {"HSE06": -1.21, "r²SCAN+rVV10": -1.27, "rev-vdW-DF2": -1.06}, "on the two limits": "They are lower bounds, since a guest's own compounds with the host's elements may form first, which can raise them by several eV.", "W-rich, with Nb from bcc Nb": {"HSE06": -1.21}, "Te-rich, with Nb from bcc Nb": {"HSE06": -1.6}, "notes_on_the_results": {"caution": ["The defect overlaps its images, so this value depends on the cell's size. In r²SCAN+rVV10 it moves by +0.13 eV from Γ to the zone's boundary. In rev-vdW-DF2 a carrier spreads over the cell, unlike in HSE06."]}}, "charge_with_the_Fermi_level_at_mid_gap": {"HSE06": "-1", "screened hybrid": "-1", "r²SCAN+rVV10": "-1", "rev-vdW-DF2": "-1"}, "charges_stable_within_the_gap": {"HSE06": [0, -1], "screened hybrid": [1, 0, -1]}, "charge_transition_levels": [{"transition": "(+1/0)", "caution": "Some of these results are doubtful; see the notes after them.", "from_the_vacuum_eV": {"HSE06": -5.17, "screened hybrid": -5.13}, "above_the_valence_band_eV": {"HSE06": -0.18, "screened hybrid": 0.07}, "below_the_conduction_band_eV": {"HSE06": 1.7, "screened hybrid": 1.83}, "notes_on_the_results": {"caution": ["The defect overlaps its images, so this value depends on the cell's size."]}}, {"transition": "(0/-1)", "caution": "Some of these results are doubtful; see the notes after them.", "from_the_vacuum_eV": {"HSE06": -4.57, "screened hybrid": -4.54, "r²SCAN+rVV10": -4.52, "rev-vdW-DF2": -4.55, "r²SCAN+rVV10 with spin–orbit coupling": -4.28}, "above_the_valence_band_eV": {"HSE06": 0.43, "screened hybrid": 0.66, "r²SCAN+rVV10": 0.36, "rev-vdW-DF2": 0.35, "r²SCAN+rVV10 with spin–orbit coupling": 0.31}, "below_the_conduction_band_eV": {"HSE06": 1.1, "screened hybrid": 1.24, "r²SCAN+rVV10": 0.82, "rev-vdW-DF2": 0.75, "r²SCAN+rVV10 with spin–orbit coupling": 0.55}, "notes_on_the_results": {"caution": ["The defect overlaps its images, so this value depends on the cell's size. In r²SCAN+rVV10 it moves by -0.13 eV from Γ to the zone's boundary. In rev-vdW-DF2 and r²SCAN+rVV10 with spin–orbit coupling a carrier spreads over the cell, unlike in HSE06."]}}], "agreement_of_the_methods": "HSE06, r²SCAN+rVV10 and rev-vdW-DF2 agree on the sign of the formation energy from the elements, and span 0.21 eV, or 17% of the largest. HSE06, screened hybrid, r²SCAN+rVV10 and rev-vdW-DF2 agree on its charge at mid-gap. From the vacuum, the 2 functionals' (+1/0) levels span 0.04 eV, or 3% of HSE06's gap. From the vacuum, the 4 functionals' (0/-1) levels span 0.05 eV, or 3% of HSE06's gap.", "states": [{"charge": 1, "method": "HSE06", "net_spin_μB": 0, "structure": "One Nb lies 0.06 Å sideways from a site of W, with 6 Te at 2.74 (×2) and 2.77 (×4) Å and 6 W at 3.44 (×2), 3.54 (×2) and 3.65 (×2) Å.", "Bader_charges_e": ["Nb +1.19"], "one_electron_levels_in_the_gap_eV": {"HSE06": ["0.19: empty, 65% on W, 29% on Te, 7% on Nb"]}, "charge_correction_eV": 0.61, "nearest_atoms": ["Nb 0.00 0.00 0.00", "Te -1.74 -1.01 1.86", "Te -1.74 -1.01 -1.86", "Te 0.05 2.10 1.80", "Te 1.85 -1.01 1.80", "Te 0.05 2.10 -1.81", "Te 1.85 -1.01 -1.80", "W -3.44 0.04 0.00", "W -1.69 -3.00 0.00", "W -1.74 3.08 0.00", "W 1.81 -3.05 0.00", "W 1.79 3.17 0.00", "W 3.65 -0.03 0.00"]}, {"charge": 0, "method": "HSE06", "net_spin_μB": 1, "structure": "One Nb lies on a site of W, with 6 Te at 2.74 (×2) and 2.76 (×4) Å and 6 W at 3.47 (×2), 3.54 (×2) and 3.62 (×2) Å.", "largest_moments_μB": ["W 0.17", "W 0.17", "Nb 0.10", "W 0.06", "W 0.06"], "Bader_charges_e": ["Nb +1.19"], "one_electron_levels_in_the_gap_eV": {"HSE06": ["0.30: down, empty, 62% on W, 29% on Te, 9% on Nb"], "r²SCAN+rVV10 with spin–orbit coupling": []}, "nearest_atoms": ["Nb 0.00 0.00 0.00", "Te 1.76 -1.01 1.84", "Te 1.76 -1.01 -1.85", "Te -0.03 2.09 1.80", "Te -1.83 -1.01 1.81", "Te -0.03 2.09 -1.81", "Te -1.83 -1.02 -1.81", "W 1.72 -3.01 0.00", "W 3.47 0.02 0.00", "W -1.80 -3.05 0.00", "W 1.74 3.09 0.00", "W -1.78 3.14 0.00", "W -3.61 -0.02 0.00"]}, {"charge": -1, "method": "HSE06", "net_spin_μB": 0, "structure": "One Nb lies on a site of W, with 6 Te at 2.76 Å and 6 W at 3.54 Å.", "Bader_charges_e": ["Nb +1.18"], "one_electron_levels_in_the_gap_eV": {"HSE06": [], "r²SCAN+rVV10 with spin–orbit coupling": []}, "charge_correction_eV": 0.67, "nearest_atoms": ["Nb 0.00 0.00 0.02", "Te 0.00 2.07 -1.80", "Te 1.79 -1.03 -1.80", "Te -1.79 -1.03 -1.81", "Te 0.00 2.07 1.84", "Te -1.80 -1.03 1.84", "Te 1.79 -1.03 1.84", "W 3.54 -0.01 0.02", "W -1.78 -3.06 0.01", "W 1.78 -3.06 0.02", "W -3.54 -0.01 0.01", "W -1.76 3.07 0.01", "W 1.76 3.07 0.01"]}], "run_times": ["r²SCAN+rVV10 single point in our DFT code (36 atoms): 15 s on 4 vCPUs (AMD EPYC).", "r²SCAN+rVV10 rough relaxations of the search, up to eight in turn, in our DFT code, 14 runs (36 atoms): 47 to 2,083 s each on 4 vCPUs (AMD EPYC, Intel Xeon).", "relaxations with a learned potential, and not DFT (36 atoms): 4 s on one shared H100.", "relaxations with the learned potential PET-MAD, and not DFT (36 atoms): 80 s on 16 vCPUs (AMD EPYC).", "r²SCAN+rVV10 single point in our DFT code, 4 runs (108 atoms): 43 to 224 s each on 16 vCPUs (AMD EPYC, Intel Xeon).", "r²SCAN+rVV10 relaxation in our DFT code, 9 runs (108 atoms): 53 to 362 s each on 16 vCPUs (AMD EPYC, Intel Xeon).", "HSE06 single point in our DFT code (108 atoms): 13 s on one H100.", "HSE06 relaxation in our DFT code, 4 runs (108 atoms): 15 to 26 s each on one H200.", "HSE06 search for a lower electronic state in our DFT code, 3 runs (108 atoms): 41 to 88 s each on one H200.", "screened hybrid single point in our DFT code (108 atoms): 33 s on one H200.", "screened hybrid single point with a search for a lower electronic state in our DFT code, 3 runs (108 atoms): 55 to 131 s each on one H200.", "rev-vdW-DF2 single point in our DFT code (108 atoms): 26 s on 16 vCPUs (AMD EPYC).", "rev-vdW-DF2 relaxation with a search for a lower electronic state in our DFT code, 3 runs (108 atoms): 93 to 356 s each on 16 vCPUs (AMD EPYC, Intel Xeon).", "r²SCAN+rVV10 search for a lower electronic state in our DFT code, 2 runs (108 atoms): 392 to 504 s each on 16 vCPUs (AMD EPYC, Intel Xeon).", "r²SCAN+rVV10 spin–orbit single point in our DFT code (108 atoms): 17 s on one H200.", "r²SCAN+rVV10 spin–orbit single point with a search for a lower electronic state in our DFT code, 2 runs (108 atoms): 21 to 50 s each on one H200."]}